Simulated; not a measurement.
{"formula": "Nb3TeI7", "space_group": "P3m1", "property": "electronic permittivity and Born charges", "method": {"name": "HSE06 perturbation theory, with the ions held, on the structure from r²SCAN+rVV10", "program": "dft", "known_error": "In our tests of HSE06 on 19 crystals without moments, the electronic permittivity was typically 2% from the measured one, and at worst 35% too low."}, "notes": ["Those differ slightly, which adds to the error of any difference between the runs, and can by itself fail a check.", "The indices and the reflectance, at normal incidence, hold well below the gap and above the vibrations, and the polarisability is by Clausius and Mossotti's relation. A single permittivity is a mean over directions, and the single index and the reflectance follow from the mean electronic permittivity. The principal indices are listed lowest first, and the birefringence is their spread.", "Tensors have x along a and y in the plane of a and b, and a Born tensor is that of the atom at its site's listed position, with a row for each direction of the field. An element's sites are numbered in the structure's order.", "The structure's stability wasn't tested in HSE06.", "The values leave out spin–orbit coupling."], "caution": "Some of these results are doubtful; see the notes after them.", "values": {"electronic_permittivity": 7.64, "refractive_index": 2.76, "principal_refractive_indices": [2.511, 2.882, 2.882], "birefringence": 0.371, "reflectance_below_the_gap": 0.22, "electronic_polarisability_Å3_per_formula_unit": 58.2, "electronic_permittivity_tensor": [[8.3, 0, 0], [0, 8.3, 0], [0, 0, 6.3]], "born_charges_e": [{"site": "Nb", "mean": 1.72, "tensor": [[2.24, -0.36, 1.32], [-0.36, 1.82, -0.76], [0.47, -0.27, 1.11]]}, {"site": "Te", "mean": 0.24, "tensor": [[0.41, 0, 0], [0, 0.41, 0], [0, 0, -0.1]]}, {"site": "I1", "mean": -0.71, "tensor": [[-0.98, 0, 0], [0, -0.98, 0], [0, 0, -0.17]]}, {"site": "I2", "mean": -1.11, "tensor": [[-0.97, -0.75, 0.04], [-0.75, -1.84, -0.02], [-0.03, 0.02, -0.52]]}, {"site": "I3", "mean": -0.46, "tensor": [[-0.48, 0.08, -0.45], [0.08, -0.39, 0.26], [-0.61, 0.35, -0.5]]}]}, "structure": {"cell": {"a": 7.67, "c": 6.949}, "sites": [["Nb", "3d", 0.132, 0.868, 0], ["Te", "1a", 0, 0, 0.2971], ["I", "1b", "1/3", "2/3", 0.7865], ["I", "3d", 0.5012, 0.4988, 0.2229], ["I", "3d", 0.8309, 0.1691, 0.7363]], "relaxed_in": "r²SCAN+rVV10", "starting_structure": "a calculated one from the Materials Project"}, "ground_state": {"method": "r²SCAN+rVV10", "program": "dft", "energy_above_hull_meV_per_atom": 0, "magnetic_order": "none"}, "notes_on_the_results": {"notes": ["The field's k-mesh was a little too coarse. So HSE06's response is corrected by two thirds of the change that r²SCAN shows from that mesh to a converged one, since HSE06's electronic permittivity changed by about that share in our tests. Uncorrected, the mean electronic permittivity is 7.49.", "Where the gap without exact exchange is narrow or closed, as it is here, HSE06's electronic permittivity can be far off.", "The remaining notes are on the crystal's structure and ground state.", "At its size, the gap in r²SCAN+rVV10 is typically 20 to 40% too narrow, by our tests, and can be under half the real one."]}, "run_times": {"this_property": ["HSE06 single point (11 atoms, 36 k-points): 36 s on 16 vCPUs (AMD EPYC).", "HSE06 DFPT permittivity and Born charges with their ground state (11 atoms, 36 k-points): 13 min on 32 vCPUs (Intel Xeon).", "r²SCAN DFPT permittivity and Born charges with their ground state (11 atoms, 36 k-points): 3.0 min on 16 vCPUs (Intel Xeon).", "r²SCAN DFPT permittivity and Born charges with their ground state (11 atoms, 150 k-points, further k-points of its own for the field's response): 5 s on one H100 GPU.", "Together these used 7.8 vCPU-hours and 5 s of an H100."]}}